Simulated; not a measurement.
{"formula": "Sc6Ru5Al", "space_group": "Immm", "property": "Mössbauer parameters", "of": {"nucleus": "99Ru"}, "method": {"name": "r²SCAN", "program": "dft", "known_error": "In our tests its isomer shifts missed 11 measured ones by 0.06 mm/s on average, of a range of 1.9."}, "notes": ["The parameters are for atoms at rest. Velocities are for the γ ray of 89.4 keV. The coupling is eQVzz, for the excited level's tabulated quadrupole moment Q of +231 mb (Stone, IAEA, INDC(NDS)-0833, 2021). A site's number counts its element's sites in the structure's order.", "The isomer shift is against Ru metal, from the density at the nucleus by a straight line that is fitted to the measured shifts of 11 sites. Four of those are complex ions, which we calculated in salts of our own choice. We haven't compared this nucleus's calculated couplings with measured ones."], "values": {"sites": {"Ru1": {"isomer_shift_mm_per_s": -0.07, "quadrupole_coupling_mm_per_s": 0.47, "Vzz_1e21_V_per_m2": 6.01, "asymmetry": 0.62, "Vzz_axis": "along b"}, "Ru2": {"isomer_shift_mm_per_s": -0.13, "quadrupole_coupling_mm_per_s": 0.05, "Vzz_1e21_V_per_m2": 0.7, "asymmetry": 0.51, "Vzz_axis": "along c"}, "Ru3": {"isomer_shift_mm_per_s": -0.1, "quadrupole_coupling_mm_per_s": -0.16, "Vzz_1e21_V_per_m2": -2.11, "asymmetry": 0.7, "Vzz_axis": "along b"}}, "mean_isomer_shift_mm_per_s": -0.1}, "structure": {"cell": {"a": 4.546, "b": 6.49, "c": 13.593}, "sites": [["Sc", "4g", 0, 0.2333, 0], ["Sc", "8l", 0, 0.2584, 0.3277], ["Ru", "2b", 0, 0.5, 0.5], ["Ru", "4i", 0, 0, 0.1678], ["Ru", "4j", 0.5, 0, 0.3403], ["Al", "2c", 0.5, 0.5, 0]], "relaxed_in": "r²SCAN", "starting_structure": "a calculated one from the Alexandria database"}, "ground_state": {"method": "r²SCAN", "program": "dft", "energy_above_hull_meV_per_atom": 0, "magnetic_order": "none"}, "notes_on_the_results": {"notes": ["At Ru2, a coarser mesh of k-points changes the quadrupole coupling by 0.01 mm/s.", "At Ru3, a coarser mesh of k-points changes the quadrupole coupling by 0.01 mm/s.", "By Löwdin's projections, Ru1's d orbitals hold 7.59 electrons, and dxy + dx²−y² − (dxz + dyz)/2 − dz² is +0.06, with z along the axis of Vzz; Ru2's d orbitals hold 7.61 electrons, and dxy + dx²−y² − (dxz + dyz)/2 − dz² is +0.02, with z along the axis of Vzz; Ru3's d orbitals hold 7.60 electrons, and dxy + dx²−y² − (dxz + dyz)/2 − dz² is −0.02, with z along the axis of Vzz. These counts move charge from anions to cations, so they compare only between sites with like neighbours, and to about 0.03 electron. A positive imbalance makes Vzz more positive, but uneven p orbitals, which aren't counted, often outweigh it."]}, "run_times": {"this_property": ["r²SCAN single point with electric field gradients, 2 runs (12 atoms): 12 s (480 k-points) and 16 s (960 k-points) on 16 vCPUs (AMD EPYC).", "r²SCAN single point (12 atoms, 480 k-points): 17 s on 16 vCPUs (AMD EPYC).", "Together these used 12 vCPU-minutes."]}}